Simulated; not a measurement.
{"formula": "SnSb2Te4", "space_group": "R-3m", "property": "point defect", "of": {"defect": "Te vacancy", "site": ["Te", "6c", 0, 0, 0.1317]}, "method": {"name": "r²SCAN+rVV10 supercell at one k-point, searched from several starting structures in PBEsol, corrected for its size, and set against HSE06's band edges", "program": "VASP 6.6.1, with our DFT code for the band edges and the permittivity, and pydefect 0.10.1 for the correction", "known_error": "Seven anion vacancies' levels were 0.6 eV from measured ones on average; formation energies were 0.5 eV off for Schottky and Frenkel pairs, nearly all in halides, and a like calculation of neutral oxygen vacancies was 0.8 eV off."}, "notes": ["The remaining notes are on the crystal's structure and ground state.", "Without spin–orbit coupling, a narrow gap in r²SCAN+rVV10 of a compound of Sb, Te, Hg or Tl can be too wide as well as too narrow.", "With spin–orbit coupling a gap in r²SCAN+rVV10 is usually too narrow, so it needn't be nearer the real one than the gap without."], "caution": "Some of these results are doubtful; see the notes after them.", "structure": {"cell": {"a": 4.337, "c": 41.917}, "sites": [["Sn", "3a", 0, 0, 0], ["Sb", "6c", 0, 0, 0.4254], ["Te", "6c", 0, 0, 0.1317], ["Te", "6c", 0, 0, 0.2884]], "relaxed_in": "r²SCAN+rVV10", "starting_structure": "a calculated one from the Materials Project"}, "values": {"host_band_gap_eV": 0.46, "stable_charges": [2, 0], "further_charges_may_be_stable": true, "transition_levels": [{"charges": "+2/0", "above_valence_band_eV": 0.23, "below_conduction_band_eV": 0.23}], "formation_energy_with_fermi_level_at_valence_band_top_eV": {"+2": 1.21, "+1": 1.52, "0": 1.68}, "formation_energy_with_fermi_level_in_mid_gap_eV": 1.67, "growth_for_these_energies": {"favours_the_defect": "most", "chemical_potentials_from_elements_at_0_K_eV": {"Te": -0.22}, "in_equilibrium_with": ["elemental Sb", "solid SnTe from the Materials Project", "solid SnSb₆Te₁₀ (structure by analogy)"]}, "opposite_growth": {"chemical_potentials_from_elements_at_0_K_eV": {"Te": -0.07}, "in_equilibrium_with": ["solid SnTe from the Materials Project", "solid Sn₄Te₅ (structure by analogy)"], "adds_to_formation_energy_eV": 0.15}, "capture_of_a_carrier": {"charge_before": 1, "captures": "electron", "zero_phonon_line_eV": 0.31, "relaxation_energy_eV": 0.16, "mean_phonon_energy_meV": 12, "huang_rhys_factor": 13.3, "classical_barrier_to_nonradiative_capture_eV": 0.03, "emission_peak_if_radiative_eV": null, "emission_width_at_300_K_eV": null}}, "ground_state": {"method": "r²SCAN+rVV10", "program": "our DFT code", "energy_above_hull_meV_per_atom": 1, "magnetic_order": "none"}, "notes_on_the_results": {"notes": ["Charges from +2 to 0 were calculated, in a supercell of 49 atoms whose images lie 11.5 Å apart. There, at one mean-value k-point, away from Γ, VASP relaxed eight defect structures with PBEsol, and then, with r²SCAN+rVV10, the best at each charge that the defect held. A relaxation stops, often at its first step in the second functional, once it is predicted to gain under 4 meV more in the first or 8 meV in the second, and that gain is counted. One that runs out of steps may have up to 50 meV left. The size correction (after Kumagai and Oba) uses a static permittivity of 43 to over 200 by axis, from our DFT code's perturbation theory with r²SCAN. That functional gives this crystal a direct gap of only 0.37 eV, so the permittivity is a rough one, from a coarse k-mesh that avoids the points of high symmetry. Of two sites it is on the one that is lowest at a charge of +2, by 0.29 eV in PBEsol. Its other charges were started only there, and on another site its levels may differ.", "Aligned by the mean electrostatic potential, HSE06's valence-band top lies 0.09 eV below r²SCAN+rVV10's, and its conduction-band bottom 0.02 eV above r²SCAN+rVV10's, whose gap is 0.35 eV with the supercell's settings. Spin–orbit coupling is left out, and may narrow that gap by up to a few tenths of an eV. Unless it is said below, a deep level stays put while those edges move, so its depth changes by that edge's shift.", "The level (+2/0) takes more than one electron at once, but there the charge +1 lies 0.08 eV higher, so near that a negative U isn't shown.", "At a charge of +2, its 3 nearest Sb (at first 3.00 Å away) move about 0.25 Å outwards. At a charge of 0, its 3 nearest Sb (at first 3.00 Å away) move about 0.05 Å inwards.", "At a charge of +1 the defect can capture an electron from the conduction-band bottom, which frees 0.31 eV. The atoms then move, by 4.6 amu^½ Å in mass-weighted distance, and give 0.16 eV to phonons, so the emission peaks at 0.15 eV. Of that relaxation, 0.02 eV is the correction for the cell's size, mostly for the ions' polarisation beyond it. The motion and its forces are only those within the cell. By the forces that set off that motion, the phonons' mean energy is 12 meV, and so the Huang–Rhys factor is 13. That makes the band 0.10 eV wide at half its height in the cold, and 0.22 eV at 300 K. The two states' parabolas cross 0.03 eV up, which is the classical barrier to capture without light. Any error in HSE06's gap passes into these energies. This capture is at the level (+1/0), 0.15 eV above the valence-band top and 0.31 eV below the conduction-band bottom. That isn't among the levels above, since the state at a charge of +1 misses being stable by 0.08 eV where it comes nearest. In that state, with one unpaired electron and 31% of the atoms' spin on two Sb, its 3 nearest Sb (at first 3.00 Å away) move about 0.1 Å outwards. Stiff modes rule the phonons' mean energy, so the Huang–Rhys factor is a lower bound. By these energies so much of what the capture frees goes to phonons that it would hardly give light, so its peak and width are only for information. In our tests in GaN, this method's emission peaks were 0.15 to 0.9 eV too low.", "No run was made at a negative charge, since the search stops where PBEsol shows no level of the defect's own for more electrons, so such a state isn't ruled out. That near the valence-band top, and at so high a charge, (+2/0) may not lie in the gap at all, given the error of the correction for the cell's size. Not every starting structure settled in the search for a distortion that traps an electron at a charge of +2, so a lower state at a charge of +1 may have been missed."]}, "run_times": {"this_property": ["Our DFT code, r²SCAN single point, 2 runs (7 atoms): 8 s (49 k-points) and 12 s (196 k-points) on 4 vCPUs (Intel Xeon).", "Our DFT code, r²SCAN single point with band energies, 2 runs (7 atoms, 98 k-points): 5 s (bands at 54 k-points) and 11 s (bands at 90 k-points) on 16 vCPUs.", "Our DFT code, r²SCAN single point with band energies, 2 runs (7 atoms): 4 s (100 k-points, bands at 4 k-points) and 6 s (98 k-points, bands at 29 k-points) on 4 vCPUs (Intel Xeon 6975P-C).", "Our DFT code, HSE06 single point with band energies (7 atoms, 100 k-points, bands at 7 k-points): 2.6 min on 16 vCPUs (Intel Xeon).", "Our DFT code, r²SCAN DFPT permittivity and Born charges with their ground state (7 atoms, 49 k-points): 18 min on 4 vCPUs (AMD EPYC 7R43).", "Our DFT code, r²SCAN DFPT Γ-point phonons with their ground state (7 atoms, 49 k-points): 5.8 min on 16 vCPUs (Intel Xeon).", "pydefect, finite-size charge corrections, 8 runs: 2 to 4 s each on 4 vCPUs, summing to 21 s.", "Its runs, timed or not, include those on the perfect crystal, and any on an element, but not those behind its hull of competing phases."]}}